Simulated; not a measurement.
{"material": "amorphous SiO₂/largely crystalline HfO₂ with an oxide layer of 50% B and 50% Ca", "family": "dipole layers between amorphous silica and largely crystalline hafnia", "design": {"dopant": "Ca", "codopant": "B", "share": 50}, "added_cations_1e14_per_cm2": {"B": 3.63, "Ca": 3.63}, "method": "Learned potentials made this structure. NEP89 quenched the two films, and PET-MAD relaxed them, and then, with every mass set to 25 u, melted the middle of the stack at 5000 K, held it at 3200 K for 4.5 ps, cooled it to 1400 K in 9 ps and then to 100 K, and relaxed it. r²SCAN at 500 eV (PAW, Γ point, dipole correction) then relaxed it for up to 12 steps, towards 0.12 eV/Å. Atoms tagged 0 stayed where the potentials put them, and those tagged 2 moved as one body. The undoped stacks' and crystalline oxides' values were calculated beforehand in the DFT code, with the same PAW files. A threshold shift is the vacuum step of a blank, which is the same stack with a layer of HfO₂, less this stack's.", "check_against_measurements": "This method missed its check: for six elements, differences between mean shifts were 0.32 V off, where 0.25 was allowed and predicting no change gives 0.44. That supports a large change's direction, and not its size. The other quantities are unchecked. No measured shift was compared for B. No measured shift was compared for Ca.", "limits": "There is no silicon channel, gate metal or fixed charge, and the layer was put at the interface by hand. The potentials have no explicit long-range electrostatics. PET-MAD's energies favour large dipoles more than r²SCAN's do, so it probably exaggerates differences between layers. The slab's free faces can set its gap. The melt's height is fixed by an assumed volume for each oxide, which the added thickness mostly repeats.", "note": "This is one small glass. Its step scatters from glass to glass by 0.6 to 1.2 V, depending on the layer, so only the mean of many is a prediction. A state's shares are as the DFT code divides it among the atoms, and another division would give other shares.", "zero_of_the_shifts": "The blank only adds HfO₂ to HfO₂, which should shift nothing, yet its vacuum step lies 0.26 ± 0.05 V from that of the stack with no layer, for an unknown cause. So the zero of these shifts is unsure by about that much, and those from the blank were mostly more negative than the measured ones.", "threshold_shift_of_all_cells_V": {"mean": -0.657, "standard_error": 0.076, "cells": 128, "mean_from_the_stack_with_no_layer": -0.392}, "r2SCAN": {"vacuum_step_hafnia_less_silica_eV": -0.469, "slab_gap_eV": 4.257, "highest_filled_state_shares": {"Si": 0.0, "O": 0.94, "Hf": 0.05, "Ca": 0.0, "B": 0.01}, "lowest_empty_state_shares": {"Si": 0.0, "O": 0.39, "Hf": 0.6, "Ca": 0.0, "B": 0.0}, "threshold_shift_V": -0.382, "largest_force_left_eV_per_angstrom": 0.318, "dopants": {"B": {"effective_coordination_number": 2.86, "oxygen_bond_angstrom": 1.371, "share_of_its_oxygens_on_Si": 0.25, "share_of_its_oxygens_on_Hf": 0.75}, "Ca": {"effective_coordination_number": 4.04, "oxygen_bond_angstrom": 2.325, "share_of_its_oxygens_on_Si": 0.62, "share_of_its_oxygens_on_Hf": 0.54}}, "Si_O_Si_bridges": 43, "oxygens_on_one_Si": 10, "O_O_bonds": 0}, "structure_from_the_learned_potentials": {"cell_angstrom": [10.5, 10.5, 29.0], "elements": "Si O Si O O O O O O Si O O O O Si Si O Si O Si O O O O Si O Si Si O O Si O O Si Si Si O O O Si O Si O O O Si Si Si Si O O O O O O O O O O O Si Si O O Si O O Si O O O O O O O Hf Hf O O Hf O O O Hf O O Hf O Hf O O Hf O Hf O O Hf Hf O O Hf O O Hf O O O O Hf Hf Hf O O O O O Hf O Hf O O O O O O O O Hf Hf O O O Hf Hf Hf O O O O O O Hf Hf O O O O Ca Ca B O B Ca B O O B O O O O Ca", "tags": "000101000011010100011110011110011111011001010010000110010001110111100011112121111121212121212111112212112121222211122122222112111221221212221222111111111111111111", "positions_angstrom": [[9.522, 5.212, 6.606], [1.116, 10.161, 7.817], [8.882, 2.516, 6.599], [10.294, 9.258, 12.734], [2.77, 6.05, 5.774], [8.009, 3.122, 12.586], [8.828, 3.955, 5.822], [6.67, 3.954, 9.172], [2.35, 8.626, 5.892], [1.227, 9.735, 6.227], [8.421, 7.376, 10.384], [9.483, 5.18, 13.109], [7.623, 1.512, 6.332], [4.482, 8.387, 10.15], [9.323, 7.994, 6.546], [3.367, 4.437, 9.354], [2.025, 3.406, 5.511], [4.542, 7.228, 9.057], [2.175, 1.933, 7.562], [3.1, 0.31, 11.14], [8.472, 1.3, 10.79], [0.861, 1.777, 9.839], [2.781, 1.816, 11.618], [5.944, 7.46, 8.238], [6.15, 8.318, 6.858], [4.546, 10.304, 11.753], [7.59, 7.236, 11.796], [9.767, 8.036, 9.68], [2.957, 0.285, 9.525], [8.635, 5.38, 7.974], [1.447, 2.0, 6.105], [6.805, 9.852, 10.406], [6.068, 2.15, 11.111], [8.382, 2.078, 16.387], [8.472, 4.546, 11.988], [1.534, 2.749, 11.038], [1.71, 0.561, 5.384], [4.264, 3.13, 9.573], [0.582, 7.693, 10.592], [3.375, 7.465, 6.342], [9.518, 6.581, 5.764], [7.392, 1.751, 11.972], [7.717, 8.217, 6.438], [4.228, 5.783, 9.729], [3.365, 7.484, 7.967], [2.111, 4.739, 6.488], [1.062, 8.472, 11.97], [8.258, 4.146, 8.949], [6.875, 0.624, 7.499], [3.033, 4.495, 7.783], [9.944, 7.774, 8.052], [7.427, 0.652, 13.114], [0.595, 3.077, 12.267], [5.924, 9.937, 6.951], [8.842, 2.826, 8.197], [9.584, 9.599, 10.07], [4.935, 7.755, 5.887], [0.576, 4.932, 6.986], [10.242, 9.147, 5.858], [1.734, 7.523, 13.04], [8.24, 10.455, 9.938], [5.776, 2.67, 9.605], [5.98, 1.523, 8.491], [6.182, 8.048, 12.038], [5.516, 9.184, 11.088], [8.944, 4.364, 10.426], [8.417, 7.835, 13.062], [1.67, 0.915, 8.714], [10.326, 1.927, 6.228], [8.086, 10.448, 8.344], [2.104, 4.146, 10.342], [2.023, 9.766, 11.752], [1.606, 0.943, 14.561], [6.259, 0.956, 18.155], [1.42, 4.666, 23.611], [10.166, 1.999, 19.421], [8.425, 6.111, 22.081], [7.857, 5.504, 14.956], [8.363, 0.982, 19.952], [8.007, 10.108, 18.292], [0.112, 3.803, 19.094], [1.353, 0.926, 19.973], [6.668, 2.275, 21.605], [0.116, 7.732, 16.303], [1.414, 2.222, 23.549], [10.174, 6.178, 15.044], [3.169, 3.518, 23.188], [2.579, 6.57, 15.498], [6.67, 3.525, 23.192], [1.56, 6.107, 19.987], [4.923, 9.916, 23.608], [10.021, 7.474, 19.43], [10.167, 7.518, 21.59], [1.701, 10.107, 18.341], [6.22, 4.022, 18.369], [7.195, 3.043, 15.921], [1.634, 4.73, 18.319], [6.574, 4.936, 16.513], [6.673, 10.245, 21.795], [8.426, 9.923, 23.606], [6.841, 7.263, 19.319], [3.173, 4.989, 21.796], [2.923, 3.458, 19.404], [6.664, 2.468, 19.328], [10.17, 10.244, 21.784], [4.956, 6.636, 19.932], [3.168, 2.268, 21.6], [7.217, 6.438, 17.592], [4.923, 0.859, 22.086], [10.173, 8.772, 23.174], [1.421, 0.856, 22.073], [10.162, 2.272, 21.594], [0.255, 0.947, 17.724], [4.698, 1.87, 19.986], [8.327, 8.699, 19.742], [8.421, 2.23, 23.558], [4.923, 6.107, 22.085], [9.614, 8.776, 17.716], [3.175, 8.77, 23.178], [6.683, 7.523, 21.599], [3.177, 7.516, 21.596], [3.175, 10.241, 21.787], [4.917, 4.668, 23.616], [3.144, 6.213, 17.785], [2.97, 0.879, 17.26], [1.423, 7.475, 23.544], [3.623, 9.199, 18.662], [1.279, 1.888, 16.205], [4.763, 10.324, 17.431], [8.433, 7.479, 23.556], [6.672, 4.996, 21.802], [8.484, 6.185, 19.988], [8.421, 0.863, 22.079], [1.422, 6.102, 22.077], [3.119, 7.389, 19.475], [4.916, 2.225, 23.562], [4.884, 9.764, 15.593], [4.928, 7.476, 23.554], [8.422, 4.673, 23.613], [10.172, 4.989, 21.792], [6.359, 8.976, 18.114], [6.678, 8.773, 23.184], [10.169, 3.519, 23.184], [1.424, 9.916, 23.599], [9.801, 2.264, 15.554], [1.294, 8.57, 19.545], [4.723, 5.572, 16.077], [10.186, 1.339, 13.397], [1.433, 5.425, 13.843], [9.07, 5.626, 14.429], [1.585, 9.045, 16.548], [3.544, 2.603, 20.186], [7.025, 9.71, 14.73], [3.505, 6.13, 16.374], [9.426, 8.836, 14.91], [8.535, 2.376, 18.023], [9.422, 8.614, 13.588], [1.749, 3.777, 16.54], [0.245, 6.39, 17.81], [7.269, 5.665, 11.939], [8.058, 0.44, 16.336], [2.767, 9.37, 14.625]]}, "structure_after_r2SCAN": {"cell_angstrom": [10.5, 10.5, 29.0], "elements": "Si O Si O O O O O O Si O O O O Si Si O Si O Si O O O O Si O Si Si O O Si O O Si Si Si O O O Si O Si O O O Si Si Si Si O O O O O O O O O O O Si Si O O Si O O Si O O O O O O O Hf Hf O O Hf O O O Hf O O Hf O Hf O O Hf O Hf O O Hf Hf O O Hf O O Hf O O O O Hf Hf Hf O O O O O Hf O Hf O O O O O O O O Hf Hf O O O Hf Hf Hf O O O O O O Hf Hf O O O O Ca Ca B O B Ca B O O B O O O O Ca", "tags": "000101000011010100011110011110011111011001010010000110010001110111100011112121111121212121212111112212112121222211122122222112111221221212221222111111111111111111", "positions_angstrom": [[9.522, 5.212, 6.606], [1.116, 10.161, 7.817], [8.882, 2.516, 6.599], [10.376, 8.938, 12.617], [2.77, 6.05, 5.774], [7.974, 3.106, 12.541], [8.828, 3.955, 5.822], [6.67, 3.954, 9.172], [2.35, 8.626, 5.892], [1.227, 9.735, 6.227], [8.518, 7.361, 10.475], [9.539, 5.157, 12.933], [7.623, 1.512, 6.332], [4.519, 8.35, 10.183], [9.323, 7.994, 6.546], [3.38, 4.431, 9.351], [2.025, 3.406, 5.511], [4.542, 7.228, 9.057], [2.175, 1.933, 7.562], [3.138, 0.24, 11.108], [8.495, 1.289, 10.747], [0.87, 1.765, 9.85], [2.82, 1.744, 11.597], [5.944, 7.46, 8.238], [6.15, 8.318, 6.858], [4.583, 10.273, 11.736], [7.636, 7.206, 11.852], [9.819, 8.017, 9.681], [2.979, 0.279, 9.49], [8.635, 5.38, 7.974], [1.447, 2.0, 6.105], [6.842, 9.784, 10.36], [6.078, 2.11, 11.091], [8.64, 1.428, 16.184], [8.429, 4.516, 11.936], [1.596, 2.699, 11.035], [1.71, 0.561, 5.384], [4.271, 3.124, 9.561], [0.696, 7.616, 10.446], [3.375, 7.465, 6.342], [9.518, 6.581, 5.764], [7.415, 1.71, 11.947], [7.717, 8.217, 6.438], [4.223, 5.781, 9.723], [3.365, 7.484, 7.967], [2.111, 4.739, 6.488], [1.209, 8.295, 11.858], [8.258, 4.146, 8.949], [6.875, 0.624, 7.499], [3.033, 4.495, 7.783], [9.944, 7.774, 8.052], [7.441, 0.541, 12.996], [0.71, 2.992, 12.313], [5.924, 9.937, 6.951], [8.842, 2.826, 8.197], [9.633, 9.585, 10.052], [4.935, 7.755, 5.887], [0.576, 4.932, 6.986], [10.242, 9.147, 5.858], [1.952, 7.292, 12.827], [8.273, 10.426, 9.929], [5.785, 2.664, 9.606], [5.98, 1.523, 8.491], [6.24, 8.058, 12.081], [5.569, 9.162, 11.093], [8.957, 4.343, 10.401], [8.406, 7.771, 13.18], [1.67, 0.915, 8.714], [10.326, 1.927, 6.228], [8.086, 10.448, 8.344], [2.136, 4.122, 10.371], [2.053, 9.669, 11.646], [1.858, 0.392, 14.389], [6.519, 0.249, 17.918], [1.664, 3.967, 23.436], [10.402, 1.279, 19.247], [8.669, 5.412, 21.906], [8.006, 4.977, 14.836], [8.606, 0.266, 19.756], [8.307, 9.395, 18.045], [0.335, 3.08, 18.916], [1.604, 0.244, 19.804], [6.912, 1.576, 21.43], [0.596, 6.913, 16.193], [1.657, 1.524, 23.374], [10.405, 5.353, 15.03], [3.413, 2.819, 23.012], [2.64, 5.891, 15.338], [6.914, 2.826, 23.017], [1.842, 5.396, 19.837], [5.167, 9.218, 23.433], [10.265, 6.797, 19.263], [10.411, 6.819, 21.415], [1.946, 9.406, 18.198], [6.38, 3.236, 18.12], [7.468, 2.407, 15.693], [1.882, 4.006, 18.214], [6.701, 4.244, 16.328], [6.917, 9.546, 21.62], [8.67, 9.224, 23.431], [7.066, 6.595, 19.146], [3.417, 4.29, 21.621], [3.17, 2.731, 19.25], [6.889, 1.733, 19.123], [10.413, 9.545, 21.609], [5.198, 5.943, 19.76], [3.412, 1.569, 21.425], [7.328, 5.684, 17.455], [5.167, 0.161, 21.911], [10.417, 8.073, 22.999], [1.665, 0.158, 21.898], [10.406, 1.573, 21.419], [0.496, 0.236, 17.549], [4.93, 1.11, 19.799], [8.572, 8.032, 19.522], [8.665, 1.531, 23.382], [5.167, 5.409, 21.909], [9.996, 8.073, 17.558], [3.418, 8.072, 23.003], [6.927, 6.824, 21.424], [3.42, 6.818, 21.42], [3.419, 9.542, 21.612], [5.161, 3.97, 23.441], [3.328, 5.558, 17.581], [3.206, 0.202, 17.107], [1.666, 6.776, 23.368], [3.896, 8.519, 18.557], [1.561, 1.236, 16.091], [4.998, 9.623, 17.29], [8.676, 6.78, 23.381], [6.916, 4.297, 21.627], [8.711, 5.52, 19.804], [8.665, 0.165, 21.904], [1.666, 5.404, 21.902], [3.367, 6.698, 19.313], [5.16, 1.527, 23.386], [5.065, 9.169, 15.424], [5.172, 6.777, 23.379], [8.666, 3.974, 23.438], [10.416, 4.291, 21.617], [6.642, 8.28, 17.875], [6.922, 8.074, 23.009], [10.412, 2.82, 23.008], [1.668, 9.218, 23.423], [10.078, 1.65, 15.399], [1.561, 7.865, 19.403], [4.828, 4.887, 15.831], [10.507, 0.975, 13.252], [1.497, 5.046, 13.447], [9.23, 5.153, 14.364], [1.986, 8.328, 16.449], [3.787, 1.862, 20.021], [7.042, 9.419, 14.437], [3.628, 5.439, 16.182], [10.078, 8.044, 14.792], [8.765, 1.658, 17.828], [9.671, 8.207, 13.567], [2.07, 3.091, 16.445], [0.504, 5.638, 17.72], [7.24, 5.647, 11.916], [8.335, -0.213, 16.066], [2.967, 8.823, 14.513]]}, "run_times": ["melt and quench of 2 cells with the learned potential PET-MAD, 64 runs (162 atoms): 2,116 to 6,489 s each on 4 vCPUs (AMD EPYC, Intel Xeon).", "r²SCAN relaxation, 128 runs (162 atoms): 113 to 1,052 s each on 16 vCPUs (AMD EPYC, Intel Xeon).", "HSE06 single point, 4 runs (162 atoms): 430 to 796 s each on 16 vCPUs (AMD EPYC, Intel Xeon)."]}